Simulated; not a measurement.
{"formula": "Na6CoSe4", "space_group": "P6_3mc", "property": "magnetic ordering temperature, exchange couplings and magnons", "method": {"name": "r²SCAN fit to collinear orders' energies, with a classical Monte Carlo", "program": "The DFT code and UppASD 6.0.2", "known_error": "On insulators in our tests, it came within a quarter of the measured ordering temperature for 8 of 17, and was mostly too high."}, "notes": ["The couplings are from the energies of collinear orders, with the relaxed crystal held. 10 runs were made, in cells of up to 44 atoms. The k-meshes have 12 to 36 points.", "The model leaves out anisotropy, which can hold a collinear order against a small gain.", "The Curie–Weiss temperature is much rougher than an ordering temperature, and can have the wrong sign where couplings compete.", "A coupling's neighbours are the number of such pairs that an atom of its first site has, on average.", "With the same couplings, quantum spins S would have mean-field and Curie–Weiss temperatures (S + 1)/S times as large as these classical ones.", "The remaining notes are on the crystal's structure and ground state.", "r²SCAN can choose the wrong magnetic order, or give one to a crystal that really has none."], "caution": "Some of these results are doubtful; see the notes after them.", "structure": {"cell": {"a": 9.256, "c": 7.134}, "sites": [["Na", "6c", 0.1482, 0.8518, 0], ["Na", "6c", 0.471, 0.529, 0.3265], ["Co", "2b", "1/3", "2/3", 0.71], ["Se", "2b", "1/3", "2/3", 0.0527], ["Se", "6c", 0.1884, 0.8116, 0.6021]], "relaxed_in": "r²SCAN", "starting_structure": "a calculated one from the Materials Project"}, "values": {"neel_temperature_K": null, "mean_field_temperature_K": null, "curie_weiss_temperature_K": -25, "model_keeps_the_order": false, "magnon_bandwidth_meV": null, "mean_spins_with_what_they_induce_μB": {"Co": 3.0}, "chief_couplings": [{"pair": "Co–Co", "distance_Å": 6.42, "neighbours": 6, "spins": "opposed", "J_meV": -0.71}, {"pair": "Co–Co", "distance_Å": 7.13, "neighbours": 2, "spins": "parallel", "J_meV": 0.57}, {"pair": "Co–Co", "distance_Å": 9.26, "neighbours": 6, "spins": "parallel", "J_meV": -0.54}]}, "ground_state": {"method": "r²SCAN", "program": "dft", "energy_above_hull_meV_per_atom": 0, "magnetic_order": "antiferromagnetic"}, "notes_on_the_results": {"notes": ["These values belong to the calculated collinear order, which may well not be the real one, and another order would have others. With no atom moved, an order that alternates from cell to cell lies 0.6 meV per Co lower than the order that the search found.", "They are fitted to E = −Σ J e·e over pairs of unit vectors, so a positive J favours parallel spins. There are 3 couplings, out to 9.3 Å, which take in those of longer bonds. The fit misses the energies by 0.06 meV per spin, where those energies span 5.0 meV per spin. So large a misfit could hide weak couplings that matter, so the results are rough. One of the orders lies 0.68 meV per spin below the calculated order.", "All of one atom's couplings add up to: Co +2.22 meV. In such a sum each counts as positive where it favours this order. In the model, parallel spins lie 4.3 meV per spin above this order, with the structure held.", "Cooled in UppASD, the model ends in a spiral or canted state, 0.74 meV per spin below this order. That gain is 40.2% of the cooled state's energy. In that state the Co–Co pairs at 6.42 Å that are opposed in this order have a mean cosine of −0.44, and the Co–Co pairs at 9.26 Å that are parallel in this order have a mean cosine of −0.20.", "In a classical Monte Carlo (UppASD) the cooled state orders at 5.1 K, against 14 K in mean field. Since that state isn't the collinear order that was calculated, neither of its temperatures is given as a value. In one direction its order has next to no stiffness, since its layers or chains are hardly coupled or since couplings cancel, and a lone layer or chain of such spins never quite orders. So the Monte Carlo's figure is only an estimate: the temperature at which the order spreads across the finite sample that was simulated, or across one of its layers. Whether and where the real crystal orders would depend on its anisotropy and on quantum fluctuations, which are left out.", "The remaining notes are on the crystal's structure and ground state.", "Without a U, the gap in r²SCAN of a compound with moments on an open d shell can be several times too narrow."]}, "run_times": {"this_property": ["r²SCAN single point, 2 runs (22 atoms, 36 k-points, spin-polarised): 56 to 59 s each on 4 vCPUs (AMD EPYC).", "r²SCAN single point, 8 runs (44 atoms, spin-polarised): from 22 s (12 k-points) to 36 s (18 k-points) on 16 vCPUs (AMD EPYC), summing to 4.0 min.", "UppASD, classical Heisenberg Monte Carlo temperature scan with the model's ground state (2 spins and 14 couplings per cell, supercells of some thousands of spins): 42 s on 16 vCPUs (AMD EPYC).", "Together these used 82 vCPU-minutes."]}}